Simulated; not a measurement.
{"formula": "Cs3OAt", "space_group": "P6_3/mmc", "property": "refractive index and optical absorption", "method": {"name": "r²SCAN+rVV10 by independent particles, moved to HSE06's gap, without excitons, local fields, phonons or spin–orbit coupling", "program": "dft", "known_error": "In our tests on 54 crystals with direct gaps over 1.2 eV, it missed the refractive index measured below the gap by 3% on average, while Abbe numbers were about a quarter too high, and absorption near the edge was often only half the measured."}, "notes": ["If p, d or f levels of At form a band edge, spin–orbit coupling mixes them, which can brighten a weak or forbidden transition, though not one that parity forbids, and can shrink the spread between polarisations.", "The onsets share the error of HSE06's gap. In our tests on 150 semiconductors to which it gave 1 to 4 eV, HSE06 missed the measured gap by 0.3 eV on average, and was up to about 1 eV too narrow in ionic ones.", "The remaining notes are on the crystal's structure and ground state.", "Rough estimates, from structures that learned potentials relaxed, put some other structures of this formula higher, and DFT didn't calculate them.", "Nearly all the compounds of At from which the hull is built are copies of like elements' compounds, so a missing competing phase is likelier than usual.", "Spin–orbit coupling, left out unless a result names it, is strong in At. In our r²SCAN tests it raised four astatides' formation energies by 0.2 eV per At atom, lowered KAtF₄'s by as much, and narrowed the astatides' gaps by up to 0.9 eV.", "The gap in r²SCAN+rVV10 is typically 20 to 30% too narrow, by our tests."], "values": {"refractive_index_at_long_wavelengths": 1.89, "electronic_permittivity": 3.58, "refractive_index_at_589_nm": 1.97, "refractive_index_at_589_nm_by_polarisation": {"across c": 1.96, "along c": 2.0}, "birefringence_at_long_wavelengths": 0.026, "birefringence_at_589_nm": 0.045, "abbe_number": null, "onset_of_direct_absorption_at_1_per_μm_eV": 2.73, "onset_above_band_gap_eV": 0.2, "onset_of_direct_absorption_at_10_per_μm_eV": 3.9, "direct_absorption_at_589_nm_per_μm": 0, "efficiency_of_an_ideal_solar_cell_0.5_μm_thick_by_direct_absorption_percent": 7.8}, "structure": {"cell": {"a": 8.099, "c": 7.098}, "sites": [["Cs", "6h", 0.8449, 0.6898, 0.25], ["O", "2a", 0, 0, 0], ["At", "2c", "1/3", "2/3", 0.25]], "relaxed_in": "r²SCAN+rVV10", "starting_structure": "a guess, made by putting other elements into another crystal's structure, with its cell estimated from like compounds, by learned potentials and a fit to DFT's volumes"}, "ground_state": {"method": "r²SCAN+rVV10", "program": "dft", "energy_above_hull_meV_per_atom": 0, "magnetic_order": "none"}, "notes_on_the_results": {"notes": ["Every transition is moved up by 0.70 eV, which makes the least direct gap 2.54 eV, as in HSE06. That is also its band gap.", "The transition across r²SCAN+rVV10's least direct gap, at Γ, is weak: its Kane energy 2|p|²/m is 0.45 eV, as a mean over polarisations (0.00 across c and 1.3 along c). The first transition at that point whose mean Kane energy is 1 eV or more lies 1.36 eV higher.", "Some polarisation reaches 1 per μm at 2.59 eV, and at 2.80 eV all of them do, a spread of 0.21 eV. By axis, it is first reached at 2.80 eV across c and 2.59 eV along c.", "Up to 10 eV, the mean ε₂, smoothed by 0.1 eV, has peaks of 3.2 at 4.2 eV, 2.2 at 4.9 eV, 5.7 at 6.6 eV and 3.0 at 8.4 eV.", "The mean index rises by 0.0901 from 656 to 486 nm, for an Abbe number of 10.8, which doesn't count, since the crystal absorbs at or near those wavelengths.", "Sunlight (AM1.5G) offers 5.8 mA/cm² above the band gap of 2.54 eV, of which a film 500 nm thick on a mirror, with no reflection at its front, absorbs 3.8. With only the radiative loss of a perfect absorber with that gap, a film's efficiency would be 7.8%."]}, "run_times": {"this_property": ["HSE06 single point with band energies (10 atoms, 36 k-points, bands at 2 k-points): 74 s on 16 vCPUs (Intel Xeon).", "r²SCAN+rVV10 single point with independent-particle optics, 2 runs (10 atoms, 4×4×4 k-mesh): 34 s (1 k-point for the optics, 23 empty bands) and 10 min (68 empty bands, k·p interpolation between the k-points) on 4 vCPUs (Intel Xeon).", "Together these used 62 vCPU-minutes."]}}